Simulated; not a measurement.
{"formula": "V2O3F", "space_group": "Amm2", "property": "a calculation that gave no result", "of": {"calculation": "a fit to the energies of spin orders", "settings": {"transition": "Curie"}}, "method": {"name": "a fit to the energies of spin orders, for the crystal as relaxed in r²SCAN+U (U = 1 eV on V)", "program": "The DFT code for the ground state"}, "notes": ["The remaining notes are on the crystal's structure and ground state.", "In our tests on oxides, the gap in r²SCAN with a U missed measured ones by 0.5 eV on average, and was about as often too wide as too narrow.", "r²SCAN+U can choose the wrong magnetic order, or give one to a crystal that really has none."], "structure": {"cell": {"a": 11.881, "b": 6.284, "c": 6.785}, "sites": [["V", "2a", 0, 0, 0], ["V", "2b", 0.5, 0, 0.094], ["V", "4c", 0.1246, 0, 0.5487], ["V", "4c", 0.2504, 0, 0.9967], ["V", "4c", 0.3746, 0, 0.5434], ["O", "2a", 0, 0, 0.741], ["O", "2b", 0.5, 0, 0.3487], ["O", "4c", 0.2491, 0, 0.7399], ["O", "8f", 0.1254, 0.194, 0.0417], ["O", "8f", 0.3753, 0.1936, 0.0445], ["F", "2a", 0, 0, 0.3445], ["F", "2b", 0.5, 0, 0.7401], ["F", "4c", 0.2508, 0, 0.3458]], "relaxed_in": "r²SCAN+U (U = 1 eV on V)", "starting_structure": "a calculated one from the Materials Project"}, "ground_state": {"method": "r²SCAN+U", "program": "dft", "energy_above_hull_meV_per_atom": 3, "magnetic_order": "ferromagnetic"}, "notes_on_the_results": {"notes": ["The calculation in r²SCAN+U (U = 1 eV on V) gave no ordering temperature. The couplings were to be fitted to the energies of collinear orders. 12 runs were made, in cells of up to 24 atoms, of which 8 are left out, for moments that changed their sizes or directions. The k-meshes have 100 points. That leaves too few to fix the couplings, so there are no values. Spins that turn over or change size with their order don't follow a Heisenberg model."]}, "run_times": {"this_calculation": ["r²SCAN+U single point, 12 runs (24 atoms, 100 k-points, spin-polarised): 16 to 53 s each on 16 vCPUs, summing to 5.3 min."]}}